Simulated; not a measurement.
{"formula": "Ca2GeSiN4", "space_group": "I-4", "property": "dielectric response", "method": {"name": "r²SCAN perturbation theory, at 0 K", "program": "dft", "known_error": "In our tests against measurements, in r²SCAN, electronic permittivities of main-group and closed-shell compounds were typically 4% too high (65 crystals), and static ones under 20 were 4% off (85, mostly measured at room temperature)."}, "notes": ["The indices and the reflectance, at normal incidence, hold well below the gap and above the vibrations, and the polarisability is by Clausius and Mossotti's relation. A single permittivity is a mean over directions, and the single index and the reflectance follow from the mean electronic permittivity. The principal indices are listed lowest first, and the birefringence is their spread.", "Tensors have x along a and y in the plane of a and b, and a Born tensor is that of the atom at its site's listed position, with a row for each direction of the field. An element's sites are numbered in the structure's order.", "The listed frequencies are harmonic, at Γ and transverse, with each degenerate set given once. Stability away from Γ wasn't calculated.", "The static permittivity is for a cell that keeps its shape, so it leaves out any part from a piezoelectric strain.", "The remaining notes are on the crystal's structure and ground state.", "The gap in r²SCAN is typically 20 to 30% too narrow, by our tests."], "caution": "Some of these results are doubtful; see the notes after them.", "structure": {"cell": {"a": 5.327, "c": 7.068}, "sites": [["Ca", "2a", 0, 0, 0], ["Ca", "2c", 0, 0.5, 0.25], ["Ge", "2b", 0, 0, 0.5], ["Si", "2d", 0, 0.5, 0.75], ["N", "8g", 0.1591, 0.2599, 0.6295]], "relaxed_in": "r²SCAN", "starting_structure": "a calculated one from the Open Quantum Materials Database"}, "values": {"static_permittivity": 14.6, "electronic_permittivity": 4.91, "ionic_permittivity": 9.66, "refractive_index": 2.22, "principal_refractive_indices": [2.181, 2.233, 2.233], "birefringence": 0.052, "reflectance_below_the_gap": 0.143, "electronic_polarisability_Å3_per_formula_unit": 13.5, "static_permittivity_tensor": [[11.4, 0, 0], [0, 11.4, 0], [0, 0, 20.9]], "electronic_permittivity_tensor": [[4.99, 0, 0], [0, 4.99, 0], [0, 0, 4.76]], "born_charges_e": [{"site": "Ca1", "mean": 2.35, "tensor": [[2.39, -0.08, 0], [0.08, 2.39, 0], [0, 0, 2.26]]}, {"site": "Ca2", "mean": 2.38, "tensor": [[2.41, 0.02, 0], [-0.02, 2.41, 0], [0, 0, 2.33]]}, {"site": "Ge", "mean": 3.1, "tensor": [[3.26, -0.19, 0], [0.19, 3.26, 0], [0, 0, 2.77]]}, {"site": "Si", "mean": 3.11, "tensor": [[3.35, 0.55, 0], [-0.55, 3.35, 0], [0, 0, 2.63]]}, {"site": "N", "mean": -2.74, "tensor": [[-2.58, 0.02, 0.1], [0.17, -3.14, -0.37], [0.15, -0.63, -2.5]]}], "infrared_active_frequencies_cm-1": [147, 196, 245, 266, 289, 352, 405, 506, 636, 640, 784, 840], "permittivity_that_each_adds": [4.05, 0.05, 1.55, 0.14, 0.15, 0.79, 0.83, 0.2, 1.13, 0.0, 0.28, 0.49], "other_optical_frequencies_cm-1": [357, 539, 855], "highest_polar_longitudinal_frequency_cm-1": 936}, "ground_state": {"method": "r²SCAN", "program": "dft", "energy_above_hull_meV_per_atom": 16, "magnetic_order": "none"}, "notes_on_the_results": {"notes": ["The k-mesh may be coarse for the vibrations. It wasn't refined further, since a small error in their forces would change the static permittivity by under 4%.", "Of the 9.66 that the ions add to the mean permittivity, 4.05 comes from the vibration at 147 cm⁻¹ (kinetic energy 67% Ca, 17% N and 13% Ge), 1.55 from that at 245 cm⁻¹ (58% Ca, 21% N and 18% Ge) and 1.13 from that at 636 cm⁻¹ (62% N and 32% Si). The polar vibrations' mean frequency, weighted by what each adds and taken over inverse squares, is 203 cm⁻¹.", "The lowest optical vibration's kinetic energy is 67% Ca, 17% N and 13% Ge, and the highest one's 100% N.", "The remaining notes are on the crystal's structure and ground state.", "The crystal lies 16 meV per atom above another structure of this formula, one from our own calculations in space group Pc."]}, "run_times": {"this_property": ["r²SCAN DFPT Γ-point phonons, permittivity and Born charges with their ground state (8 atoms, 108 k-points, further k-points of its own for the field's response): 13 s on 16 vCPUs (AMD EPYC)."]}}